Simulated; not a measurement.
{"formula": "Ba2Sn3O8", "space_group": "C2/m", "property": "surface energy and band edges", "of": {"face": "(1 1 0)", "termination": "O, with O at 0.49 Å and Ba at 0.65 Å beneath it as cut"}, "method": {"name": "r²SCAN on a slab, with HSE06 for the band edges that are marked so", "program": "dft", "known_error": "In our tests on ten faces, ionisation energies were on average 0.4 eV off in HSE06 and 0.8 in r²SCAN, and up to 1.1 and 1.7 too low (MgO), and seven faces' affinities 0.3 and 0.4 eV off on average, and up to 0.9 and 1.2; the surface energy is untested."}, "notes": ["The band edges are the crystal's own, and leave out the face's states in the gap.", "The cut breaks 5.4 Ba–O (2.57 Å) and 5.4 Sn–O (2.06 Å) bonds per nm², for the two new faces together.", "The slab is bare and stoichiometric. A learned potential (PET-OMat) chose its cut and starting positions, from which r²SCAN relaxed it, with its middle held. A reconstruction may have been missed.", "The values leave out spin–orbit coupling.", "The remaining notes are on the crystal's structure and ground state.", "The gap in r²SCAN is typically 20 to 30% too narrow, by our tests."], "structure": {"cell": {"a": 12.628, "b": 6.49, "c": 5.475, "beta": 110.01}, "sites": [["Ba", "4i", 0.2822, 0, 0.832], ["Sn", "2a", 0, 0, 0], ["Sn", "4h", 0, 0.2594, 0.5], ["O", "4i", 0.0914, 0, 0.4031], ["O", "4i", 0.3966, 0, 0.5215], ["O", "8j", 0.0929, 0.2169, 0.8853]], "relaxed_in": "r²SCAN", "starting_structure": "a calculated one, made by putting other elements into a structure from the Materials Project or the Crystallography Open Database and relaxing it with the learned potential PET-OMat", "slab": {"atoms": 39, "thickness_A": 17.1, "surface_cell": {"a": 5.48, "b": 7.1, "gamma": 107.7}}}, "values": {"surface_energy_J_per_m2": 0.86, "ionisation_energy_eV": 5.4, "electron_affinity_eV": 2.55, "ionisation_energy_hse06_eV": 6.15, "electron_affinity_hse06_eV": 2.28, "gap_at_face_eV": 2.53, "filled_surface_states_above_valence_top_eV": 0.32, "tensile_surface_stress_averaged_over_directions_N_per_m": 1.2, "outer_atoms_move_out_from_slab_middle_A": {"O": -0.4}}, "ground_state": {"method": "r²SCAN", "program": "dft", "energy_above_hull_meV_per_atom": 46, "magnetic_order": "none"}, "run_times": {"this_property": ["The learned potential PET-OMat, first guess at the structure, which DFT may not use (13 atoms): 10 s on 4 vCPUs (Intel Xeon).", "The learned potential PET-OMat, screening and relaxations of candidate slabs, 3 runs (at most 128 atoms): from 46 s (1 face) to 9.7 min (15 faces) on 16 vCPUs, summing to 12 min.", "r²SCAN relaxation in a fixed cell, 2 runs (26 atoms, 9 k-points, cell with vacuum): 31 s (5 steps) and 44 s (6 steps) on 4 vCPUs (Intel Xeon).", "r²SCAN relaxation in a fixed cell, 4 runs (cell with vacuum): from 15 s (39 atoms, 9 k-points, 5 steps) to 47 s (78 atoms, 6 k-points, 5 steps) on 16 vCPUs (AMD EPYC), summing to 1.9 min.", "r²SCAN single point, 7 runs: from 10 s (13 atoms, 72 k-points) to 56 s (26 atoms, 12 k-points, cell with vacuum) on 4 vCPUs, summing to 2.5 min.", "r²SCAN single point, 5 runs (cell with vacuum): from 15 s (52 atoms, 4 k-points) to 35 s (78 atoms, 9 k-points) on 16 vCPUs (AMD EPYC), summing to 1.9 min.", "r²SCAN single point with band energies, 3 runs (cell with vacuum): from 33 s (39 atoms, 16 k-points, bands at 22 k-points) to 69 s (78 atoms, 9 k-points, bands at 20 k-points) on 16 vCPUs (AMD EPYC), summing to 2.4 min.", "r²SCAN single point with band energies, 2 runs (13 atoms, bands at 1 k-point): 9 s (32 k-points) and 11 s (48 k-points) on 4 vCPUs (AMD EPYC).", "HSE06 single point with band energies (13 atoms, 48 k-points, bands at 3 k-points): 21 s on 16 vCPUs (AMD EPYC).", "HSE06 single point, 3 runs (cell with vacuum): from 2.2 min (26 atoms, 6 k-points) to 48 min (52 atoms, 4 k-points) on 16 vCPUs (AMD EPYC), summing to 54 min.", "Together these used 20 vCPU-hours.", "These runs were for 3 cuts of its faces together."]}}